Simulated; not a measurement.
{"material": "amorphous C₇₈H₂₂ at 2.332 g/cm³", "nominal_atomic_percent": {"C": 78.0, "H": 22.0}, "how_its_cells_were_made": "Learned potentials (NEPs) cooled 6 melts of about 118 atoms (starting temperature 4000 K) at 35 to 560 K/ps, at the stated density. Of several coolings of each, the amorphous one of lowest energy was annealed by the learned potential PET-MAD. The amorphous ones were 6 from NEP89. VASP, in r²SCAN+rVV10 without spin, then relaxed each glass's atoms at 0 K. Springs hindered gas molecules from forming while it was hot. The density is an input. So fast a quench leaves far more dangling bonds than a real film has, and the composition may really crystallise or unmix.", "cell": "Number 4 of 6. One cell's values scatter about the glass's.", "atoms_in_the_cell": {"C": 92, "H": 26}, "structure": {"method": "A learned potential's quench, last relaxed in r²SCAN+rVV10 by our DFT code.", "cubic_cell_side_angstrom": 9.304, "positions_angstrom": {"C": [[8.51, 8.77, 4.65], [2.98, 7.75, 4.41], [1.81, 7.6, 7.31], [2.91, 5.31, 8.55], [0.9, 8.67, 7.35], [4.37, 7.4, 4.54], [7.68, 2.85, 7.91], [3.99, 1.08, 0.53], [7.38, 8.16, 2.3], [4.43, 0.19, 2.65], [5.5, 3.49, 5.27], [1.62, 1.27, 9.14], [8.84, 4.4, 3.96], [1.28, 0.12, 0.6], [5.12, 5.97, 0.24], [8.07, 2.23, 2.15], [2.27, 7.44, 1.56], [3.11, 4.82, 1.55], [0.05, 4.64, 1.59], [4.62, 5.01, 1.4], [1.7, 2.84, 4.51], [1.24, 0.39, 3.59], [6.39, 5.5, 8.6], [8.56, 4.97, 6.43], [0.65, 2.18, 8.7], [5.09, 2.55, 4.29], [9.18, 5.97, 7.41], [8.94, 1.73, 5.13], [3.9, 1.81, 4.42], [5.5, 6.96, 1.32], [7.17, 5.4, 6.0], [2.43, 0.59, 5.8], [3.34, 5.35, 4.07], [7.93, 5.04, 1.39], [9.24, 8.9, 0.89], [5.42, 6.96, 6.74], [5.31, 1.54, 0.97], [6.37, 2.1, 0.29], [6.32, 2.58, 8.26], [8.82, 8.83, 7.8], [2.22, 6.45, 4.31], [8.13, 0.18, 6.87], [1.1, 0.24, 6.32], [1.07, 6.22, 5.34], [3.58, 0.14, 1.42], [8.34, 8.64, 9.13], [0.66, 1.78, 3.98], [1.82, 3.74, 3.32], [2.38, 8.71, 1.19], [4.2, 7.02, 7.48], [4.01, 6.1, 8.54], [2.12, 4.0, 6.6], [6.67, 4.21, 5.12], [9.06, 5.5, 8.8], [3.7, 2.34, 7.86], [6.35, 6.0, 7.12], [0.42, 3.87, 2.8], [6.55, 7.85, 1.21], [5.25, 5.97, 2.46], [5.25, 7.87, 5.57], [3.2, 2.99, 6.58], [1.27, 6.26, 6.91], [9.25, 2.83, 6.05], [2.82, 4.55, 2.93], [7.56, 3.87, 4.04], [0.13, 8.67, 3.46], [3.65, 0.66, 3.77], [5.92, 2.19, 3.23], [0.23, 4.92, 5.21], [0.15, 2.37, 2.61], [5.05, 2.74, 7.64], [3.08, 1.57, 8.85], [8.57, 2.31, 8.94], [8.4, 3.5, 6.84], [7.16, 2.79, 3.11], [0.77, 4.97, 0.48], [2.15, 5.14, 7.31], [7.05, 8.23, 9.26], [2.82, 2.08, 5.38], [2.51, 9.19, 4.35], [1.06, 3.7, 5.59], [7.72, 2.07, 0.81], [8.68, 8.63, 2.17], [4.82, 9.21, 6.03], [3.55, 9.19, 6.56], [9.03, 0.41, 5.73], [7.78, 5.43, 9.29], [3.17, 7.91, 7.11], [5.43, 1.2, 2.31], [4.63, 6.09, 3.9], [2.26, 4.87, 0.46], [4.67, 3.6, 6.48]], "H": [[7.56, 9.23, 4.37], [1.36, 6.89, 1.41], [3.13, 6.95, 1.98], [1.03, 2.88, 7.98], [5.31, 0.77, 5.64], [0.61, 7.7, 3.48], [1.64, 6.43, 3.38], [6.11, 4.45, 8.55], [7.82, 5.94, 2.02], [6.23, 5.57, 2.71], [1.62, 0.57, 2.6], [7.1, 0.48, 6.9], [0.84, 2.06, 1.84], [7.28, 6.23, 5.28], [7.01, 7.87, 3.27], [7.92, 1.86, 4.8], [8.57, 6.87, 7.31], [5.08, 4.02, 1.38], [0.39, 7.04, 5.17], [7.19, 4.34, 1.72], [5.38, 5.6, 4.51], [4.63, 4.65, 6.8], [4.87, 8.51, 2.86], [3.41, 4.74, 4.97], [6.46, 8.08, 8.37], [8.22, 7.8, 5.07]]}}, "density": {"method": "It's an input.", "g_per_cm3": 2.33}, "pressure": {"method": "The static pressure at that density, in r²SCAN+rVV10 by our DFT code.", "known_error": "It was within 1.5 GPa of VASP's in 19 films. It depends on the quench, and isn't a prediction of a deposited film's stress.", "gpa": 7.6}, "thermal_conductivity": {"method": "Calculated by the harmonic theory of Allen and Feldman, in r²SCAN+rVV10 without spin, by our plane-wave PAW DFT code. That relaxed the cell's atoms again at its volume, to 0.003 eV/Å, and found its force constants by perturbation theory, at 500 eV and the k-point (¼, ¼, ¼). They were interpolated to 4×4×4 wavevectors. The long-ranged forces of the Born charges are left out in this cell, where the filled and empty levels at that k-point, which may be a defect's, lie within 0.5 eV, and the levels there are smeared by 0.05 eV. A mode's diffusivity sums its couplings to the others by the heat flux, and we gave that sum's delta function a Gaussian's standard deviation of 2.8 meV, which is four spacings of the lower half of the modes. The modes have Bose–Einstein statistics, and the structure is frozen at every temperature. Anharmonicity, the long free paths of sound waves, any electrons' heat and a film's interfaces are left out.", "known_error": "It failed its check, and can read far too low. For 17 films of silicon nitride, silicon and carbon at room temperature, it gave a median 0.7 of the measured value, and 0.4 to 1.0 for eight in ten. It told them apart no better than one constant does. Hydrogenated silicon came out at a third of the measured value, and a bulk diamond-like carbon at under a tenth. Three carbon films read 0.8 to 1.5 at room temperature, and 0.4 to 0.9 at 100 K.", "cautions": ["Some of these results are doubtful; see the notes after them."], "at_300_k_w_per_m_k": 1.52, "along_x_y_and_z_at_300_k_w_per_m_k": [1.94, 0.968, 1.66], "by_temperature_w_per_m_k": {"100 K": 0.409, "150 K": 0.729, "200 K": 1.03, "250 K": 1.3, "300 K": 1.52, "400 K": 1.86, "500 K": 2.08, "600 K": 2.24}, "notes_on_the_results": {"cautions": ["In this cell, halving or doubling the Gaussian changes the value at 100 K by 23%."]}}, "run_times": ["r²SCAN+rVV10 relaxation, perturbation theory and Allen–Feldman sums in our DFT code (118 atoms): 413 s on 16 vCPUs (AMD EPYC)."]}